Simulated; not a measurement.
{"series": "Crystals in Pm-3m with 1 Ca and 3 X in the primitive cell: Hall coefficients", "what_changes": "the element X, and at times its site or the structure's type", "about": "These values are gathered from the members' own records, and the series may have further members that aren't given here. A pair of members is compared in the methods that have both. The methods disagree on it if two put it in opposite orders, each by more than any stated margin, and it's otherwise too close to tell if one is within that margin. Signs are counted likewise. A percentage is null where the mean size is within the margin. Agreement between methods doesn't show that they're right.", "quantities": [{"quantity": "the mean weak-field Hall coefficient at 295 K, for equal mean free paths, in 1e-10 m³/C", "methods_and_checks": ["Plane-wave PAW DFT, on perfect crystals at zero pressure, some of which may really be disordered, or stable only at another pressure or temperature. The main method is r²SCAN. Every method takes the main one's 0 K lattice. The transport is semiclassical, and the scattering isn't calculated: all states are assumed to have equal paths. The mean is a third of the Hall tensor's trace, and is negative for electrons. Our Hall coefficients missed their lab check, which was fixed beforehand for equal paths. In 15 nonmagnetic compounds at room temperature, two of them silicides and none an aluminide, the main method's differed from the measured ones by a median 59%, with one sign wrong, and 5 of 14 elements' signs were wrong too. For equal times the compounds' differed by 57%, with no sign wrong. With the phonons' own scattering they differed by 39%, with no sign wrong, in the 14 that gave a value. Most of the measurements are of films or were read off figures, and three doubtful ones were left out. Other studies of three of our worst misses, which we looked for only afterwards, differ from those used by up to tenfold and lie nearer to ours, so these figures may overstate our errors up to twofold."], "members": [{"member": "CaSn3 (Pm-3m)", "note": "Its lattice has imaginary harmonic phonons at 295 K in r²SCAN and RPBE, of up to 6.2i meV. Whether the real crystal keeps this structure wasn't calculated. In r²SCAN its bands' parts of the mean Hall coefficient for equal paths nearly cancel, so unequal scattering could change even its sign.", "r²SCAN": 3.56, "PBEsol": 2.65, "LAK": 2.93, "HSE06": 3.79, "r²SCAN with spin–orbit coupling": 3.61}, {"member": "CaTl3 (Pm-3m)", "note": "In r²SCAN its bands' parts of the mean Hall coefficient for equal paths nearly cancel, so unequal scattering could change even its sign.", "r²SCAN": -1.35, "PBEsol": -1.06, "LAK": -1.3, "HSE06": -1.44, "r²SCAN with spin–orbit coupling": -2.48}, {"member": "CaPb3 (Pm-3m)", "note": "Its lattice has imaginary harmonic phonons at 295 K in r²SCAN, of up to 2.8i meV. Whether the real crystal keeps this structure wasn't calculated. In r²SCAN the program warned that its phonons hadn't converged with their meshes.", "r²SCAN": -23.8, "PBEsol": -22.2, "LAK": -24.6, "HSE06": -23.1, "r²SCAN with spin–orbit coupling": -13.0}], "agreement": {"margin": 0.05, "all methods": {"on_each_member's_sign": {"agree": 3, "disagree": 0}, "on_each_pair's_order": {"agree": 3, "disagree": 0}}, "PBEsol against r²SCAN": {"on_each_member's_sign": {"agree": 3, "disagree": 0}, "on_each_pair's_order": {"agree": 3, "disagree": 0}, "mean_difference": 0.327, "mean_absolute_difference_as_percent_of_the_mean_size": 9.8, "mean_absolute_difference_in_changes_between_members_as_percent_of_their_mean_size": 9.2}, "LAK against r²SCAN": {"on_each_member's_sign": {"agree": 3, "disagree": 0}, "on_each_pair's_order": {"agree": 3, "disagree": 0}, "mean_difference": -0.46, "mean_absolute_difference_as_percent_of_the_mean_size": 5.2, "mean_absolute_difference_in_changes_between_members_as_percent_of_their_mean_size": 3.1}, "HSE06 against r²SCAN": {"on_each_member's_sign": {"agree": 3, "disagree": 0}, "on_each_pair's_order": {"agree": 3, "disagree": 0}, "mean_difference": 0.28, "mean_absolute_difference_as_percent_of_the_mean_size": 3.6, "mean_absolute_difference_in_changes_between_members_as_percent_of_their_mean_size": 2.9}, "r²SCAN with spin–orbit coupling against r²SCAN": {"on_each_member's_sign": {"agree": 3, "disagree": 0}, "on_each_pair's_order": {"agree": 3, "disagree": 0}, "mean_difference": 3.24, "mean_absolute_difference_as_percent_of_the_mean_size": 41.7, "mean_absolute_difference_in_changes_between_members_as_percent_of_their_mean_size": 43.6}}}, {"quantity": "the mean weak-field Hall coefficient at 295 K, for equal relaxation times, in 1e-10 m³/C", "methods_and_checks": ["Plane-wave PAW DFT, on perfect crystals at zero pressure, some of which may really be disordered, or stable only at another pressure or temperature. The main method is r²SCAN. Every method takes the main one's 0 K lattice. The transport is semiclassical, and the scattering isn't calculated: all states are assumed to have equal times. The mean is a third of the Hall tensor's trace, and is negative for electrons. Our Hall coefficients missed their lab check, which was fixed beforehand for equal paths. In 15 nonmagnetic compounds at room temperature, two of them silicides and none an aluminide, the main method's differed from the measured ones by a median 59%, with one sign wrong, and 5 of 14 elements' signs were wrong too. For equal times the compounds' differed by 57%, with no sign wrong. With the phonons' own scattering they differed by 39%, with no sign wrong, in the 14 that gave a value. Most of the measurements are of films or were read off figures, and three doubtful ones were left out. Other studies of three of our worst misses, which we looked for only afterwards, differ from those used by up to tenfold and lie nearer to ours, so these figures may overstate our errors up to twofold."], "members": [{"member": "CaSn3 (Pm-3m)", "note": "Its lattice has imaginary harmonic phonons at 295 K in r²SCAN and RPBE, of up to 6.2i meV. Whether the real crystal keeps this structure wasn't calculated. In r²SCAN its bands' parts of the mean Hall coefficient for equal paths nearly cancel, so unequal scattering could change even its sign.", "r²SCAN": 4.3, "PBEsol": 3.32, "LAK": 3.61, "HSE06": 4.48, "r²SCAN with spin–orbit coupling": 3.48}, {"member": "CaTl3 (Pm-3m)", "note": "In r²SCAN its bands' parts of the mean Hall coefficient for equal paths nearly cancel, so unequal scattering could change even its sign.", "r²SCAN": -1.18, "PBEsol": -0.938, "LAK": -1.21, "HSE06": -1.14, "r²SCAN with spin–orbit coupling": -3.6}, {"member": "CaPb3 (Pm-3m)", "note": "Its lattice has imaginary harmonic phonons at 295 K in r²SCAN, of up to 2.8i meV. Whether the real crystal keeps this structure wasn't calculated. In r²SCAN the program warned that its phonons hadn't converged with their meshes.", "r²SCAN": -8.17, "PBEsol": -7.4, "LAK": -8.55, "HSE06": -7.64, "r²SCAN with spin–orbit coupling": -0.792}], "agreement": {"margin": 0.05, "all methods": {"on_each_member's_sign": {"agree": 3, "disagree": 0}, "on_each_pair's_order": {"agree": 2, "disagree": 1}}, "PBEsol against r²SCAN": {"on_each_member's_sign": {"agree": 3, "disagree": 0}, "on_each_pair's_order": {"agree": 3, "disagree": 0}, "mean_difference": 0.0107, "mean_absolute_difference_as_percent_of_the_mean_size": 14.6, "mean_absolute_difference_in_changes_between_members_as_percent_of_their_mean_size": 14.0}, "LAK against r²SCAN": {"on_each_member's_sign": {"agree": 3, "disagree": 0}, "on_each_pair's_order": {"agree": 3, "disagree": 0}, "mean_difference": -0.367, "mean_absolute_difference_as_percent_of_the_mean_size": 8.1, "mean_absolute_difference_in_changes_between_members_as_percent_of_their_mean_size": 5.3}, "HSE06 against r²SCAN": {"on_each_member's_sign": {"agree": 3, "disagree": 0}, "on_each_pair's_order": {"agree": 3, "disagree": 0}, "mean_difference": 0.25, "mean_absolute_difference_as_percent_of_the_mean_size": 5.5, "mean_absolute_difference_in_changes_between_members_as_percent_of_their_mean_size": 3.9}, "r²SCAN with spin–orbit coupling against r²SCAN": {"on_each_member's_sign": {"agree": 3, "disagree": 0}, "on_each_pair's_order": {"agree": 2, "disagree": 1}, "mean_difference": 1.38, "mean_absolute_difference_as_percent_of_the_mean_size": 77.8, "mean_absolute_difference_in_changes_between_members_as_percent_of_their_mean_size": 78.6}}}, {"quantity": "the mean weak-field Hall coefficient at 295 K, for the phonons' own scattering, in 1e-10 m³/C", "methods_and_checks": ["Plane-wave PAW DFT, on perfect crystals at zero pressure, some of which may really be disordered, or stable only at another pressure or temperature. The main method is r²SCAN. The linearised Boltzmann equation was solved at 295 K, at each functional's own 0 K lattice and without spin–orbit coupling, with harmonic phonons and their couplings from density-functional perturbation theory. It leaves out thermal expansion, anharmonicity, defects and all other scattering. The mean is a third of the Hall tensor's trace, and is negative for electrons. Our Hall coefficients missed their lab check, which was fixed beforehand for equal paths. In 15 nonmagnetic compounds at room temperature, two of them silicides and none an aluminide, the main method's differed from the measured ones by a median 59%, with one sign wrong, and 5 of 14 elements' signs were wrong too. For equal times the compounds' differed by 57%, with no sign wrong. With the phonons' own scattering they differed by 39%, with no sign wrong, in the 14 that gave a value. Most of the measurements are of films or were read off figures, and three doubtful ones were left out. Other studies of three of our worst misses, which we looked for only afterwards, differ from those used by up to tenfold and lie nearer to ours, so these figures may overstate our errors up to twofold."], "members": [{"member": "CaSn3 (Pm-3m)", "note": "Its lattice has imaginary harmonic phonons at 295 K in r²SCAN and RPBE, of up to 6.2i meV. Whether the real crystal keeps this structure wasn't calculated. There's no value in r²SCAN and RPBE.", "PBEsol": 4.58}, {"member": "CaTl3 (Pm-3m)", "r²SCAN": -0.837, "PBEsol": -0.512, "RPBE": -1.08}, {"member": "CaPb3 (Pm-3m)", "note": "Its lattice has imaginary harmonic phonons at 295 K in r²SCAN, of up to 2.8i meV. Whether the real crystal keeps this structure wasn't calculated. In r²SCAN the program warned that its phonons hadn't converged with their meshes. In PBEsol and RPBE the resistivity hadn't converged with the scattering's mesh. In RPBE the program warned that its phonons hadn't converged with their meshes. There's no value in r²SCAN.", "PBEsol": -8.45, "RPBE": -8.41}], "agreement": {"margin": 0.05, "all methods": {"on_each_member's_sign": {"agree": 2, "disagree": 0}, "on_each_pair's_order": {"agree": 1, "disagree": 0}}, "RPBE against PBEsol": {"on_each_member's_sign": {"agree": 2, "disagree": 0}, "on_each_pair's_order": {"agree": 1, "disagree": 0}, "mean_difference": -0.264, "mean_absolute_difference_as_percent_of_the_mean_size": 6.8, "mean_absolute_difference_in_changes_between_members_as_percent_of_their_mean_size": 7.7}}}, {"quantity": "the transverse magnetoresistance at 295 K, in 10 T and for a path of 10 nm, in %", "methods_and_checks": ["Plane-wave PAW DFT, on perfect crystals at zero pressure, some of which may really be disordered, or stable only at another pressure or temperature. The main method is r²SCAN. Every method takes the main one's 0 K lattice. The transport is semiclassical, and the scattering isn't calculated: all states are assumed to have equal paths. It's a mean over three axes at right angles, and has no lab check."], "members": [{"member": "CaSn3 (Pm-3m)", "note": "Its lattice has imaginary harmonic phonons at 295 K in r²SCAN and RPBE, of up to 6.2i meV. Whether the real crystal keeps this structure wasn't calculated.", "r²SCAN": 7.3, "PBEsol": 7.6, "LAK": 6.7, "HSE06": 7.2, "r²SCAN with spin–orbit coupling": 6.9}, {"member": "CaTl3 (Pm-3m)", "r²SCAN": 2.2, "PBEsol": 2.2, "LAK": 2.2, "HSE06": 2.3, "r²SCAN with spin–orbit coupling": 1.1}, {"member": "CaPb3 (Pm-3m)", "note": "Its lattice has imaginary harmonic phonons at 295 K in r²SCAN, of up to 2.8i meV. Whether the real crystal keeps this structure wasn't calculated. In r²SCAN the program warned that its phonons hadn't converged with their meshes.", "r²SCAN": 7.6, "PBEsol": 6.9, "LAK": 7.7, "HSE06": 7.7, "r²SCAN with spin–orbit coupling": 3.1}], "agreement": {"margin": 0.01, "all methods": {"on_each_member's_sign": {"agree": 3, "disagree": 0}, "on_each_pair's_order": {"agree": 2, "disagree": 1}}, "PBEsol against r²SCAN": {"on_each_member's_sign": {"agree": 3, "disagree": 0}, "on_each_pair's_order": {"agree": 2, "disagree": 1}, "mean_difference": -0.133, "mean_absolute_difference_as_percent_of_the_mean_size": 5.8, "mean_absolute_difference_in_changes_between_members_as_percent_of_their_mean_size": 18.5}, "LAK against r²SCAN": {"on_each_member's_sign": {"agree": 3, "disagree": 0}, "on_each_pair's_order": {"agree": 3, "disagree": 0}, "mean_difference": -0.167, "mean_absolute_difference_as_percent_of_the_mean_size": 4.1, "mean_absolute_difference_in_changes_between_members_as_percent_of_their_mean_size": 13.0}, "HSE06 against r²SCAN": {"on_each_member's_sign": {"agree": 3, "disagree": 0}, "on_each_pair's_order": {"agree": 3, "disagree": 0}, "mean_difference": 0.0333, "mean_absolute_difference_as_percent_of_the_mean_size": 1.8, "mean_absolute_difference_in_changes_between_members_as_percent_of_their_mean_size": 3.7}, "r²SCAN with spin–orbit coupling against r²SCAN": {"on_each_member's_sign": {"agree": 3, "disagree": 0}, "on_each_pair's_order": {"agree": 2, "disagree": 1}, "mean_difference": -2.0, "mean_absolute_difference_as_percent_of_the_mean_size": 35.1, "mean_absolute_difference_in_changes_between_members_as_percent_of_their_mean_size": 75.9}}}]}